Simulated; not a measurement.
{"formula": "Pt5Bi8I3", "space_group": "C2/m", "property": "plasma frequency and Fermi velocity", "method": {"name": "r²SCAN+rVV10", "program": "The DFT code and BoltzTraP2 26.3.1", "known_error": "In our tests on 28 metals, its plasma frequencies missed the measured ones by 13% in the median and were mostly too high, most of all in the magnets Fe and FeSn, at 1.7 and 2.6 times the measured."}, "notes": ["BoltzTraP2 interpolated the bands from 392 irreducible k-points. The sums over the Fermi surface are at 300 K, without spin–orbit coupling. The plasma frequency is Drude's, unscreened. All electrons are taken to have one mean free path λ, which isn't calculated. Correlations that make electrons heavier are left out."], "values": {"plasma_frequency_eV": 2.21, "rms_fermi_velocity_1e5_m_per_s": 4.7, "resistivity_times_mean_free_path_1e-16_ohm_m2": 50.1, "lowest_plasma_frequency_eV": 1.21, "highest_plasma_frequency_eV": 3.22, "resistivity_times_mean_free_path_along_best_axis_1e-16_ohm_m2": 25.5, "resistivity_times_mean_free_path_along_worst_axis_1e-16_ohm_m2": 143}, "structure": {"cell": {"a": 18.519, "b": 3.951, "c": 13.55, "beta": 113.06}, "sites": [["Pt", "2a", 0, 0, 0], ["Pt", "4i", 0.3458, 0, 0.6276], ["Pt", "4i", 0.4448, 0, 0.8427], ["Bi", "4i", 0.0195, 0, 0.2817], ["Bi", "4i", 0.1773, 0, 0.2291], ["Bi", "4i", 0.1822, 0, 0.5281], ["Bi", "4i", 0.3974, 0, 0.0225], ["I", "2d", 0, 0.5, 0.5], ["I", "4i", 0.1843, 0, 0.8289]], "relaxed_in": "r²SCAN+rVV10", "starting_structure": "a calculated one from the Materials Project"}, "ground_state": {"method": "r²SCAN+rVV10", "program": "dft", "energy_above_hull_meV_per_atom": 28, "magnetic_order": "none"}, "notes_on_the_results": {"notes": ["The plasma frequency is 3.22 eV along b, 1.68 at 20° from the normal to the ab plane and 1.21 at 7° from [10−1], with a root mean square of 2.21. On their own k-mesh, these sums have 0.24 states per eV and atom at the Fermi level.", "The resistivity times λ is 25.5 × 10⁻¹⁶ Ω m² along b, 73.6 at 20° from the normal to the ab plane and 143 at 20° from a, with a harmonic mean of 50.1."]}, "run_times": {"this_property": ["r²SCAN+rVV10 single point with band energies, 5 runs (16 atoms, 120 k-points): from 24 s (bands at 64 k-points) to 82 s (bands at 320 k-points) on 16 vCPUs (AMD EPYC), summing to 4.7 min.", "BoltzTraP2, band interpolation and Boltzmann transport, 3 runs (16 atoms, 7 bands): from 3 s (64 irreducible k-points) to 3 s (392 irreducible k-points) on 4 vCPUs (AMD EPYC), summing to 9 s.", "Together these used 75 vCPU-minutes."]}}